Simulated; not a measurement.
{"formula": "TlIBr4", "space_group": "C2/c", "property": "Bader charges", "method": {"name": "r²SCAN+rVV10, with Bader's analysis of the density", "program": "our DFT code", "known_error": "In our tests on over 100 crystals, our DFT code's and VASP's mean charges of an element differed by 0.01 e in the median, and by about 0.3 e at most, in perchlorates, where our DFT code's match a calculation with all the electrons."}, "notes": ["Sites are numbered by element in the order of the structure's list, and are given only where an element's atoms differ by 0.05 e or more.", "A Bader charge is not an oxidation state: in a salt it's usually smaller, and in an alloy it also counts how the atoms share the space.", "Our own script averages the atoms' charges, and gives any maximum of the density on a bond between two like atoms of a non-metal or metalloid to those atoms.", "The values leave out spin–orbit coupling.", "The remaining notes are on the crystal's structure and ground state.", "The gap of a halide in r²SCAN+rVV10 is typically 25 to 35% too narrow, by our tests."], "caution": "The crystal's structure or ground state is in some doubt; see the notes after the results.", "structure": {"cell": {"a": 7.454, "b": 18.619, "c": 6.864, "beta": 93.91}, "sites": [["Tl", "4e", 0, 0.0509, 0.25], ["I", "4e", 0, 0.6609, 0.25], ["Br", "8f", 0.1713, 0.1615, 0.0594], ["Br", "8f", 0.2283, 0.0465, 0.5885]], "relaxed_in": "r²SCAN+rVV10", "starting_structure": "a calculated one from the Alexandria database"}, "values": {"mean_charges_e": {"Tl": 1.12, "I": 0.26, "Br": -0.35}, "charges_of_unlike_sites_e": {"Br1": -0.31, "Br2": -0.38}, "mean_basin_volumes_Å3": {"Tl": 19.8, "I": 44.1, "Br": 37.1}}, "ground_state": {"method": "r²SCAN+rVV10", "program": "our DFT code", "energy_above_hull_meV_per_atom": 45, "magnetic_order": "none"}, "notes_on_the_results": {"notes": ["The basins leave out 11% of the cell, where the density is under 0.001 electrons per bohr³.", "The remaining notes are on the crystal's structure and ground state.", "The crystal's relaxation moved far from the starting structure."]}, "run_times": {"this_property": ["Our DFT code, r²SCAN+rVV10 single point with Bader charges (12 atoms, 90 k-points): 20 s on 16 vCPUs (Intel Xeon)."]}}